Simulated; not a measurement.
{"material": "amorphous Ca₀.₇Be₀.₃O₁ on GaN", "family": "amorphous insulators on GaN and silicon carbide", "design": {"channel": "GaN", "host": "Ca", "guest": "Be", "share": 0.3, "nitrogen": 0}, "what": "one periodic stack of amorphous Ca₀.₇Be₀.₃O₁ and GaN(0001), with two interfaces", "formula": "Be19Ca44Ga120H18N120O72", "method": "Quenched from the melt with the learned potential PET-MAD, and partly relaxed in r²SCAN with the channel's inner planes held. The barriers use this stack's line-up, HSE06 edges for the channel, and dielectric-dependent PBE0 edges for the vibrating glass. The channel is two mirrored halves, whose backs are capped with hydrogen and face each other across a gap.", "check_against_measurements": {"summary": "Barriers for holes were compared with 18 photoemission values from three groups, mostly of simple oxides on GaN. A change of insulator within one group's values was 0.63 eV off, against 1.03 eV for predicting no change, but among the metal oxides alone it was hardly better than predicting no change. Barriers for electrons failed the same check (1.6 eV off, no better than no change), and oxynitrides, the interface's own dipole and the other properties are unchecked.", "properties": {"barrier for holes": {"bar": "missed, with an error in a change of 0.63 eV, where 0.5 was allowed and predicting no change gives 1.03", "least_change_taken_as_resolved": "0.65 eV"}}, "failed": {"barrier for electrons": "an error in a change of 1.63 eV, against a bar of 0.50 and 1.60 for predicting no change"}}, "known_limit": "Against 12 measured cases on GaN and SiC, ten of this method's conduction edges were within about 0.8 eV, as often high as low. MgO's was about 3 eV too low, and that of an oxide of Al and Ti 1.5 eV too high. So a change in the barrier for electrons between insulators was no better than predicting none.", "caveats": ["By our own rule, a cell is partly crystallised if its cations' strongest Bragg peak is over half a perfect crystal's. Glassy ones have 0.15 to 0.4 of it, and some lie between.", "The hybrid's gaps of these glasses can miss those of real films by about 2 eV either way. Silica's is 9.9 eV against a measured 8.9 (Afanas'ev and Stesmans, 2000), and MgO's barriers on GaN are 2.3 eV for holes and 0.1 for electrons, against a measured 1.2 and 2.8 (Supardan and colleagues, 2019)."], "quench_ps": 13.8, "partly_crystallised": false, "strongest_bragg_peak_of_the_cations": 0.189, "barriers_ev": {"electrons": 1.672, "holes": 0.597}, "r2scan_gap_at_one_k_point_ev": 1.495, "largest_force_left_ev_angstrom": 0.067, "structure_from_learned_potential": {"lattice_angstrom": [[9.567, 5.524, 0.0], [-9.567, 5.524, 0.0], [0.0, 0.0, 50.382]], "sites_fractional": [["Ga", 0.9974, 0.4942, 0.5594], ["Ga", 0.1765, 0.8281, 0.561], ["Ga", 0.0045, 0.9985, 0.5566], ["Ga", 0.1675, 0.3409, 0.5593], ["Ga", 0.3505, 0.6688, 0.5597], ["Ga", 0.3368, 0.1659, 0.5578], ["Ga", 0.502, 0.487, 0.5592], ["Ga", 0.6793, 0.8291, 0.5574], ["Ga", 0.5035, 0.0006, 0.5484], ["Ga", 0.6624, 0.3246, 0.5551], ["Ga", 0.8334, 0.6624, 0.5486], ["Ga", 0.8308, 0.1537, 0.5579], ["N", 0.1732, 0.6608, 0.5468], ["N", 0.3321, 0.9954, 0.5445], ["N", 0.1705, 0.1709, 0.5454], ["N", 0.3406, 0.4998, 0.5456], ["N", 0.5109, 0.8351, 0.5443], ["N", 0.4984, 0.3265, 0.5425], ["N", 0.6635, 0.657, 0.5432], ["N", 0.8387, 0.9947, 0.543], ["N", 0.6725, 0.1637, 0.5422], ["N", 0.8334, 0.4943, 0.5439], ["N", 0.0073, 0.8276, 0.5449], ["N", 0.9954, 0.3283, 0.5453], ["Ga", 0.1677, 0.6656, 0.5071], ["Ga", 0.3306, 0.9998, 0.5049], ["Ga", 0.1676, 0.1688, 0.5063], ["Ga", 0.334, 0.4993, 0.5065], ["Ga", 0.5008, 0.8307, 0.5048], ["Ga", 0.4991, 0.3331, 0.505], ["Ga", 0.6635, 0.6649, 0.5045], ["Ga", 0.834, 0.9998, 0.5051], ["Ga", 0.6697, 0.1681, 0.5039], ["Ga", 0.834, 0.4973, 0.5045], ["Ga", 0.0033, 0.8351, 0.505], ["Ga", 0.9998, 0.3326, 0.5063], ["N", 0.0, 0.5, 0.4926], ["N", 0.1667, 0.8333, 0.4926], ["N", 0.0, 0.0, 0.4926], ["N", 0.1667, 0.3333, 0.4926], ["N", 0.3333, 0.6667, 0.4926], ["N", 0.3333, 0.1667, 0.4926], ["N", 0.5, 0.5, 0.4926], ["N", 0.6667, 0.8333, 0.4926], ["N", 0.5, 0.0, 0.4926], ["N", 0.6667, 0.3333, 0.4926], ["N", 0.8333, 0.6667, 0.4926], ["N", 0.8333, 0.1667, 0.4926], ["Ga", 0.0, 0.5, 0.4538], ["Ga", 0.1667, 0.8333, 0.4538], ["Ga", 0.0, 0.0, 0.4538], ["Ga", 0.1667, 0.3333, 0.4538], ["Ga", 0.3333, 0.6667, 0.4538], ["Ga", 0.3333, 0.1667, 0.4538], ["Ga", 0.5, 0.5, 0.4538], ["Ga", 0.6667, 0.8333, 0.4538], ["Ga", 0.5, 0.0, 0.4538], ["Ga", 0.6667, 0.3333, 0.4538], ["Ga", 0.8333, 0.6667, 0.4538], ["Ga", 0.8333, 0.1667, 0.4538], ["N", 0.1667, 0.6667, 0.4411], ["N", 0.3333, 1.0, 0.4411], ["N", 0.1667, 0.1667, 0.4411], ["N", 0.3333, 0.5, 0.4411], ["N", 0.5, 0.8333, 0.4411], ["N", 0.5, 0.3333, 0.4411], ["N", 0.6667, 0.6667, 0.4411], ["N", 0.8333, 1.0, 0.4411], ["N", 0.6667, 0.1667, 0.4411], ["N", 0.8333, 0.5, 0.4411], ["N", 0.0, 0.8333, 0.4411], ["N", 1.0, 0.3333, 0.4411], ["Ga", 0.1667, 0.6667, 0.4022], ["Ga", 0.3333, 1.0, 0.4022], ["Ga", 0.1667, 0.1667, 0.4022], ["Ga", 0.3333, 0.5, 0.4022], ["Ga", 0.5, 0.8333, 0.4022], ["Ga", 0.5, 0.3333, 0.4022], ["Ga", 0.6667, 0.6667, 0.4022], ["Ga", 0.8333, 1.0, 0.4022], ["Ga", 0.6667, 0.1667, 0.4022], ["Ga", 0.8333, 0.5, 0.4022], ["Ga", 0.0, 0.8333, 0.4022], ["Ga", 1.0, 0.3333, 0.4022], ["N", 0.0, 0.5, 0.3895], ["N", 0.1667, 0.8333, 0.3895], ["N", 0.0, 0.0, 0.3895], ["N", 0.1667, 0.3333, 0.3895], ["N", 0.3333, 0.6667, 0.3895], ["N", 0.3333, 0.1667, 0.3895], ["N", 0.5, 0.5, 0.3895], ["N", 0.6667, 0.8333, 0.3895], ["N", 0.5, 0.0, 0.3895], ["N", 0.6667, 0.3333, 0.3895], ["N", 0.8333, 0.6667, 0.3895], ["N", 0.8333, 0.1667, 0.3895], ["Ga", 0.0, 0.5, 0.3507], ["Ga", 0.1667, 0.8333, 0.3507], ["Ga", 0.0, 0.0, 0.3507], ["Ga", 0.1667, 0.3333, 0.3507], ["Ga", 0.3333, 0.6667, 0.3507], ["Ga", 0.3333, 0.1667, 0.3507], ["Ga", 0.5, 0.5, 0.3507], ["Ga", 0.6667, 0.8333, 0.3507], ["Ga", 0.5, 0.0, 0.3507], ["Ga", 0.6667, 0.3333, 0.3507], ["Ga", 0.8333, 0.6667, 0.3507], ["Ga", 0.8333, 0.1667, 0.3507], ["N", 0.1667, 0.6667, 0.338], ["N", 0.3333, 1.0, 0.338], ["N", 0.1667, 0.1667, 0.338], ["N", 0.3333, 0.5, 0.338], ["N", 0.5, 0.8333, 0.338], ["N", 0.5, 0.3333, 0.338], ["N", 0.6667, 0.6667, 0.338], ["N", 0.8333, 1.0, 0.338], ["N", 0.6667, 0.1667, 0.338], ["N", 0.8333, 0.5, 0.338], ["N", 0.0, 0.8333, 0.338], ["N", 1.0, 0.3333, 0.338], ["H", 0.3333, 1.0, 0.3177], ["H", 0.1667, 0.1667, 0.3177], ["H", 0.3333, 0.5, 0.3177], ["H", 0.5, 0.8333, 0.3177], ["H", 0.6667, 0.6667, 0.3177], ["H", 0.6667, 0.1667, 0.3177], ["H", 0.8333, 0.5, 0.3177], ["H", 0.0, 0.8333, 0.3177], ["H", 1.0, 0.3333, 0.3177], ["Ga", 0.0048, 0.5066, 0.001], ["Ga", 0.1723, 0.8373, 0.0007], ["Ga", 0.9998, 0.0019, 0.0003], ["Ga", 0.171, 0.3353, 0.9999], ["Ga", 0.3299, 0.6694, 0.9975], ["Ga", 0.3323, 0.1649, 0.0029], ["Ga", 0.5039, 0.5007, 0.0007], ["Ga", 0.6685, 0.8323, 0.9995], ["Ga", 0.5002, 0.0059, 0.9988], ["Ga", 0.6726, 0.3346, 0.9995], ["Ga", 0.8371, 0.6698, 0.0031], ["Ga", 0.8347, 0.1687, 0.9983], ["N", 0.1693, 0.6701, 0.0134], ["N", 0.3345, 0.0009, 0.0144], ["N", 0.1657, 0.168, 0.0139], ["N", 0.337, 0.505, 0.0115], ["N", 0.5005, 0.8349, 0.0105], ["N", 0.5029, 0.333, 0.0124], ["N", 0.6687, 0.6672, 0.014], ["N", 0.833, 0.0007, 0.0123], ["N", 0.6693, 0.1683, 0.0124], ["N", 0.8366, 0.5021, 0.0137], ["N", 0.0038, 0.8371, 0.0127], ["N", 0.0039, 0.3379, 0.0117], ["Ga", 0.1675, 0.6671, 0.0517], ["Ga", 0.3338, 0.9997, 0.0523], ["Ga", 0.1661, 0.1669, 0.0521], ["Ga", 0.3337, 0.5012, 0.0509], ["Ga", 0.4998, 0.8335, 0.0504], ["Ga", 0.5011, 0.3336, 0.0516], ["Ga", 0.6666, 0.6671, 0.0522], ["Ga", 0.8331, 0.0002, 0.0512], ["Ga", 0.667, 0.1666, 0.051], ["Ga", 0.8336, 0.4996, 0.0521], ["Ga", 0.0013, 0.8346, 0.0518], ["Ga", 0.0002, 0.3334, 0.051], ["N", 0.0, 0.5, 0.0643], ["N", 0.1667, 0.8333, 0.0643], ["N", 0.0, 0.0, 0.0643], ["N", 0.1667, 0.3333, 0.0643], ["N", 0.3333, 0.6667, 0.0643], ["N", 0.3333, 0.1667, 0.0643], ["N", 0.5, 0.5, 0.0643], ["N", 0.6667, 0.8333, 0.0643], ["N", 0.5, 0.0, 0.0643], ["N", 0.6667, 0.3333, 0.0643], ["N", 0.8333, 0.6667, 0.0643], ["N", 0.8333, 0.1667, 0.0643], ["Ga", 0.0, 0.5, 0.1031], ["Ga", 0.1667, 0.8333, 0.1031], ["Ga", 0.0, 0.0, 0.1031], ["Ga", 0.1667, 0.3333, 0.1031], ["Ga", 0.3333, 0.6667, 0.1031], ["Ga", 0.3333, 0.1667, 0.1031], ["Ga", 0.5, 0.5, 0.1031], ["Ga", 0.6667, 0.8333, 0.1031], ["Ga", 0.5, 0.0, 0.1031], ["Ga", 0.6667, 0.3333, 0.1031], ["Ga", 0.8333, 0.6667, 0.1031], ["Ga", 0.8333, 0.1667, 0.1031], ["N", 0.1667, 0.6667, 0.1158], ["N", 0.3333, 1.0, 0.1158], ["N", 0.1667, 0.1667, 0.1158], ["N", 0.3333, 0.5, 0.1158], ["N", 0.5, 0.8333, 0.1158], ["N", 0.5, 0.3333, 0.1158], ["N", 0.6667, 0.6667, 0.1158], ["N", 0.8333, 1.0, 0.1158], ["N", 0.6667, 0.1667, 0.1158], ["N", 0.8333, 0.5, 0.1158], ["N", 0.0, 0.8333, 0.1158], ["N", 1.0, 0.3333, 0.1158], ["Ga", 0.1667, 0.6667, 0.1546], ["Ga", 0.3333, 1.0, 0.1546], ["Ga", 0.1667, 0.1667, 0.1546], ["Ga", 0.3333, 0.5, 0.1546], ["Ga", 0.5, 0.8333, 0.1546], ["Ga", 0.5, 0.3333, 0.1546], ["Ga", 0.6667, 0.6667, 0.1546], ["Ga", 0.8333, 1.0, 0.1546], ["Ga", 0.6667, 0.1667, 0.1546], ["Ga", 0.8333, 0.5, 0.1546], ["Ga", 0.0, 0.8333, 0.1546], ["Ga", 1.0, 0.3333, 0.1546], ["N", 0.0, 0.5, 0.1674], ["N", 0.1667, 0.8333, 0.1674], ["N", 0.0, 0.0, 0.1674], ["N", 0.1667, 0.3333, 0.1674], ["N", 0.3333, 0.6667, 0.1674], ["N", 0.3333, 0.1667, 0.1674], ["N", 0.5, 0.5, 0.1674], ["N", 0.6667, 0.8333, 0.1674], ["N", 0.5, 0.0, 0.1674], ["N", 0.6667, 0.3333, 0.1674], ["N", 0.8333, 0.6667, 0.1674], ["N", 0.8333, 0.1667, 0.1674], ["Ga", 0.0, 0.5, 0.2062], ["Ga", 0.1667, 0.8333, 0.2062], ["Ga", 0.0, 0.0, 0.2062], ["Ga", 0.1667, 0.3333, 0.2062], ["Ga", 0.3333, 0.6667, 0.2062], ["Ga", 0.3333, 0.1667, 0.2062], ["Ga", 0.5, 0.5, 0.2062], ["Ga", 0.6667, 0.8333, 0.2062], ["Ga", 0.5, 0.0, 0.2062], ["Ga", 0.6667, 0.3333, 0.2062], ["Ga", 0.8333, 0.6667, 0.2062], ["Ga", 0.8333, 0.1667, 0.2062], ["N", 0.1667, 0.6667, 0.2189], ["N", 0.3333, 1.0, 0.2189], ["N", 0.1667, 0.1667, 0.2189], ["N", 0.3333, 0.5, 0.2189], ["N", 0.5, 0.8333, 0.2189], ["N", 0.5, 0.3333, 0.2189], ["N", 0.6667, 0.6667, 0.2189], ["N", 0.8333, 1.0, 0.2189], ["N", 0.6667, 0.1667, 0.2189], ["N", 0.8333, 0.5, 0.2189], ["N", 0.0, 0.8333, 0.2189], ["N", 1.0, 0.3333, 0.2189], ["H", 0.3333, 1.0, 0.2391], ["H", 0.1667, 0.1667, 0.2391], ["H", 0.3333, 0.5, 0.2391], ["H", 0.5, 0.8333, 0.2391], ["H", 0.6667, 0.6667, 0.2391], ["H", 0.6667, 0.1667, 0.2391], ["H", 0.8333, 0.5, 0.2391], ["H", 0.0, 0.8333, 0.2391], ["H", 1.0, 0.3333, 0.2391], ["O", 0.1891, 0.841, 0.9639], ["Ca", 0.0152, 0.8364, 0.9394], ["Ca", 0.8557, 0.9527, 0.6221], ["O", 0.1842, 0.3116, 0.9634], ["O", 0.2611, 0.6275, 0.728], ["O", 0.3024, 0.1469, 0.966], ["O", 0.9827, 0.1554, 0.9114], ["O", 0.1424, 0.6934, 0.9191], ["Ca", 0.5642, 0.0726, 0.8224], ["O", 0.6969, 0.4872, 0.76], ["Ca", 0.3018, 0.1224, 0.8134], ["Ca", 0.6958, 0.0309, 0.7665], ["Ca", 0.0762, 0.0653, 0.7404], ["O", 0.4982, 0.5455, 0.6606], ["Ca", 0.1091, 0.4992, 0.6955], ["O", 0.7593, 0.0531, 0.8099], ["O", 0.5393, 0.6298, 0.7318], ["Ca", 0.1745, 0.7827, 0.728], ["O", 0.4455, 0.3973, 0.9094], ["Ca", 0.3856, 0.5397, 0.9374], ["Be", 0.3326, 0.4576, 0.8012], ["O", 0.7958, 0.1065, 0.5929], ["O", 0.11, 0.041, 0.788], ["Ca", 0.6203, 0.7931, 0.8131], ["O", 0.3049, 0.2247, 0.7402], ["Ca", 0.1712, 0.3448, 0.8457], ["O", 0.2862, 0.6568, 0.9612], ["Be", 0.1161, 0.9129, 0.7763], ["Ca", 0.977, 0.0043, 0.8748], ["Ca", 0.3979, 0.8281, 0.6695], ["O", 0.9914, 0.1529, 0.6453], ["Ca", 0.0018, 0.1655, 0.7946], ["Ca", 0.3047, 0.0376, 0.6325], ["O", 0.6677, 0.7972, 0.77], ["O", 0.3838, 0.0276, 0.8484], ["Be", 0.5553, 0.6466, 0.762], ["Ca", 0.4708, 0.7873, 0.735], ["Ca", 0.6389, 0.7148, 0.8799], ["O", 0.3357, 0.0338, 0.9232], ["O", 0.3801, 0.511, 0.8663], ["Ca", 0.9381, 0.2833, 0.6177], ["Ca", 0.0234, 0.7234, 0.8834], ["O", 0.5859, 0.9103, 0.6989], ["O", 0.9708, 0.494, 0.5957], ["O", 0.7552, 0.2451, 0.6456], ["Ca", 0.7796, 0.0837, 0.6711], ["O", 0.5378, 0.2805, 0.635], ["O", 0.0409, 0.9286, 0.6456], ["Be", 0.3835, 0.9172, 0.7787], ["O", 0.0335, 0.8469, 0.7506], ["Ca", 0.6005, 0.4558, 0.8003], ["O", 0.74, 0.2126, 0.737], ["Be", 0.1502, 0.6739, 0.9507], ["O", 0.0532, 0.072, 0.6933], ["Ca", 0.5121, 0.251, 0.753], ["Ca", 0.7943, 0.7041, 0.7421], ["Be", 0.1225, 0.2625, 0.9013], ["O", 0.541, 0.5191, 0.9642], ["O", 0.309, 0.9419, 0.6946], ["Ca", 0.6239, 0.4499, 0.6704], ["O", 0.4917, 0.0165, 0.641], ["O", 0.1359, 0.9298, 0.8662], ["O", 0.8234, 0.6217, 0.64], ["Ca", 0.3113, 0.1696, 0.6958], ["O", 0.365, 0.3668, 0.8227], ["Be", 0.6834, 0.6583, 0.9616], ["O", 0.9259, 0.1426, 0.7527], ["Be", 0.8416, 0.5171, 0.9619], ["O", 0.0176, 0.985, 0.5918], ["O", 0.7002, 0.8073, 0.5921], ["O", 0.5197, 0.2178, 0.7988], ["O", 0.9379, 0.2412, 0.7024], ["O", 0.1994, 0.7322, 0.8537], ["Ca", 0.2779, 0.4121, 0.6563], ["O", 0.5575, 0.2885, 0.7045], ["Be", 0.3255, 0.0185, 0.9541], ["O", 0.8459, 0.17, 0.9627], ["O", 0.6896, 0.8005, 0.9639], ["Ca", 0.9552, 0.7388, 0.6765], ["Be", 0.0628, 0.2177, 0.6959], ["Ca", 0.6252, 0.7269, 0.6864], ["Be", 0.8259, 0.0389, 0.8361], ["Ca", 0.5798, 0.9319, 0.6099], ["O", 0.4012, 0.7034, 0.595], ["O", 0.453, 0.8621, 0.7997], ["O", 0.9966, 0.5402, 0.9634], ["O", 0.199, 0.4224, 0.9073], ["Ca", 0.5583, 0.6389, 0.62], ["O", 0.5182, 0.454, 0.5944], ["Ca", 0.771, 0.4295, 0.6194], ["Ca", 0.83, 0.9979, 0.9393], ["O", 0.4501, 0.5378, 0.7815], ["O", 0.4775, 0.7381, 0.9083], ["O", 0.2072, 0.35, 0.697], ["O", 0.2306, 0.8766, 0.7866], ["O", 0.0255, 0.0205, 0.9631], ["Ca", 0.2797, 0.6354, 0.886], ["Ca", 0.1924, 0.6216, 0.6129], ["Ca", 0.233, 0.6917, 0.81], ["O", 0.1883, 0.823, 0.5975], ["O", 0.827, 0.6541, 0.9644], ["O", 0.246, 0.1862, 0.6531], ["Be", 0.2442, 0.8929, 0.8538], ["Be", 0.4591, 0.4918, 0.8428], ["Ca", 0.3286, 0.1202, 0.885], ["O", 0.2241, 0.5959, 0.6553], ["O", 0.4603, 0.9785, 0.7526], ["Be", 0.0803, 0.0764, 0.6606], ["O", 0.4696, 0.0267, 0.9642], ["O", 0.1541, 0.3642, 0.5955], ["O", 0.6089, 0.5992, 0.8368], ["Be", 0.337, 0.3966, 0.8901], ["O", 0.629, 0.285, 0.5894], ["O", 0.71, 0.3749, 0.9636], ["Be", 0.874, 0.2062, 0.7307], ["Ca", 0.4003, 0.862, 0.9316], ["Ca", 0.5031, 0.3045, 0.9423], ["O", 0.761, 0.643, 0.6991], ["Ca", 0.5378, 0.0784, 0.7107], ["Be", 0.5954, 0.1786, 0.6408], ["Ca", 0.7836, 0.4358, 0.7225], ["O", 0.2114, 0.2364, 0.8808], ["Ca", 0.0176, 0.3447, 0.9408], ["O", 0.3498, 0.1712, 0.5941], ["O", 0.8811, 0.8013, 0.9024], ["Be", 0.5037, 0.2984, 0.6036], ["Ca", 0.1683, 0.1851, 0.6112], ["Be", 0.1682, 0.1629, 0.9612], ["Ca", 0.3265, 0.4423, 0.7345], ["O", 0.7467, 0.9085, 0.8537], ["Ca", 0.981, 0.7824, 0.6116], ["O", 0.6569, 0.8658, 0.6458], ["O", 0.1991, 0.4626, 0.8071], ["O", 0.9941, 0.6057, 0.7065], ["O", 0.983, 0.1427, 0.8397]]}, "structure_after_r2scan": {"lattice_angstrom": [[9.567, 5.524, 0.0], [-9.567, 5.524, 0.0], [0.0, 0.0, 50.382]], "sites_fractional": [["Ga", 0.9939, 0.4953, 0.5591], ["Ga", 0.1727, 0.828, 0.56], ["Ga", 0.0015, 0.9995, 0.5564], ["Ga", 0.1657, 0.3424, 0.5597], ["Ga", 0.3479, 0.6702, 0.5595], ["Ga", 0.3337, 0.1667, 0.5587], ["Ga", 0.5025, 0.4894, 0.5593], ["Ga", 0.6752, 0.8318, 0.5574], ["Ga", 0.5013, 0.0014, 0.549], ["Ga", 0.6588, 0.3231, 0.5562], ["Ga", 0.8315, 0.6633, 0.5492], ["Ga", 0.828, 0.1544, 0.5582], ["N", 0.1702, 0.6603, 0.5462], ["N", 0.3306, 0.9974, 0.5446], ["N", 0.1686, 0.172, 0.5455], ["N", 0.3395, 0.5006, 0.5458], ["N", 0.5077, 0.8359, 0.5438], ["N", 0.4964, 0.3267, 0.5429], ["N", 0.6629, 0.66, 0.5435], ["N", 0.8361, 0.9963, 0.543], ["N", 0.6702, 0.1646, 0.5425], ["N", 0.8291, 0.494, 0.544], ["N", 0.0048, 0.8291, 0.5446], ["N", 0.9937, 0.3292, 0.5454], ["Ga", 0.1673, 0.6653, 0.507], ["Ga", 0.3306, 0.0003, 0.5052], ["Ga", 0.1677, 0.1692, 0.5066], ["Ga", 0.3339, 0.4994, 0.5068], ["Ga", 0.5006, 0.8313, 0.5049], ["Ga", 0.4988, 0.3329, 0.5054], ["Ga", 0.6635, 0.6653, 0.5048], ["Ga", 0.8337, 0.0002, 0.5053], ["Ga", 0.6695, 0.1683, 0.5043], ["Ga", 0.8333, 0.4972, 0.5049], ["Ga", 0.0027, 0.835, 0.5051], ["Ga", 0.9995, 0.3325, 0.5066], ["N", 0.0, 0.5, 0.4926], ["N", 0.1667, 0.8333, 0.4926], ["N", 0.0, 0.0, 0.4926], ["N", 0.1667, 0.3333, 0.4926], ["N", 0.3333, 0.6667, 0.4926], ["N", 0.3333, 0.1667, 0.4926], ["N", 0.5, 0.5, 0.4926], ["N", 0.6667, 0.8333, 0.4926], ["N", 0.5, 0.0, 0.4926], ["N", 0.6667, 0.3333, 0.4926], ["N", 0.8333, 0.6667, 0.4926], ["N", 0.8333, 0.1667, 0.4926], ["Ga", 0.0, 0.5, 0.4538], ["Ga", 0.1667, 0.8333, 0.4538], ["Ga", 0.0, 0.0, 0.4538], ["Ga", 0.1667, 0.3333, 0.4538], ["Ga", 0.3333, 0.6667, 0.4538], ["Ga", 0.3333, 0.1667, 0.4538], ["Ga", 0.5, 0.5, 0.4538], ["Ga", 0.6667, 0.8333, 0.4538], ["Ga", 0.5, 0.0, 0.4538], ["Ga", 0.6667, 0.3333, 0.4538], ["Ga", 0.8333, 0.6667, 0.4538], ["Ga", 0.8333, 0.1667, 0.4538], ["N", 0.1667, 0.6667, 0.4411], ["N", 0.3333, 1.0, 0.4411], ["N", 0.1667, 0.1667, 0.4411], ["N", 0.3333, 0.5, 0.4411], ["N", 0.5, 0.8333, 0.4411], ["N", 0.5, 0.3333, 0.4411], ["N", 0.6667, 0.6667, 0.4411], ["N", 0.8333, 1.0, 0.4411], ["N", 0.6667, 0.1667, 0.4411], ["N", 0.8333, 0.5, 0.4411], ["N", 0.0, 0.8333, 0.4411], ["N", 1.0, 0.3333, 0.4411], ["Ga", 0.1667, 0.6667, 0.4022], ["Ga", 0.3333, 1.0, 0.4022], ["Ga", 0.1667, 0.1667, 0.4022], ["Ga", 0.3333, 0.5, 0.4022], ["Ga", 0.5, 0.8333, 0.4022], ["Ga", 0.5, 0.3333, 0.4022], ["Ga", 0.6667, 0.6667, 0.4022], ["Ga", 0.8333, 1.0, 0.4022], ["Ga", 0.6667, 0.1667, 0.4022], ["Ga", 0.8333, 0.5, 0.4022], ["Ga", 0.0, 0.8333, 0.4022], ["Ga", 1.0, 0.3333, 0.4022], ["N", 0.0, 0.5, 0.3895], ["N", 0.1667, 0.8333, 0.3895], ["N", 0.0, 0.0, 0.3895], ["N", 0.1667, 0.3333, 0.3895], ["N", 0.3333, 0.6667, 0.3895], ["N", 0.3333, 0.1667, 0.3895], ["N", 0.5, 0.5, 0.3895], ["N", 0.6667, 0.8333, 0.3895], ["N", 0.5, 0.0, 0.3895], ["N", 0.6667, 0.3333, 0.3895], ["N", 0.8333, 0.6667, 0.3895], ["N", 0.8333, 0.1667, 0.3895], ["Ga", 0.0, 0.5, 0.3507], ["Ga", 0.1667, 0.8333, 0.3507], ["Ga", 0.0, 0.0, 0.3507], ["Ga", 0.1667, 0.3333, 0.3507], ["Ga", 0.3333, 0.6667, 0.3507], ["Ga", 0.3333, 0.1667, 0.3507], ["Ga", 0.5, 0.5, 0.3507], ["Ga", 0.6667, 0.8333, 0.3507], ["Ga", 0.5, 0.0, 0.3507], ["Ga", 0.6667, 0.3333, 0.3507], ["Ga", 0.8333, 0.6667, 0.3507], ["Ga", 0.8333, 0.1667, 0.3507], ["N", 0.1667, 0.6667, 0.338], ["N", 0.3333, 1.0, 0.338], ["N", 0.1667, 0.1667, 0.338], ["N", 0.3333, 0.5, 0.338], ["N", 0.5, 0.8333, 0.338], ["N", 0.5, 0.3333, 0.338], ["N", 0.6667, 0.6667, 0.338], ["N", 0.8333, 1.0, 0.338], ["N", 0.6667, 0.1667, 0.338], ["N", 0.8333, 0.5, 0.338], ["N", 0.0, 0.8333, 0.338], ["N", 1.0, 0.3333, 0.338], ["H", 0.3333, 1.0, 0.3177], ["H", 0.1667, 0.1667, 0.3177], ["H", 0.3333, 0.5, 0.3177], ["H", 0.5, 0.8333, 0.3177], ["H", 0.6667, 0.6667, 0.3177], ["H", 0.6667, 0.1667, 0.3177], ["H", 0.8333, 0.5, 0.3177], ["H", 0.0, 0.8333, 0.3177], ["H", 1.0, 0.3333, 0.3177], ["Ga", 0.0019, 0.5072, 0.001], ["Ga", 0.1702, 0.8382, 0.0007], ["Ga", 0.9977, 0.0029, 0.0002], ["Ga", 0.1684, 0.3364, 1.0], ["Ga", 0.3264, 0.6703, 0.9972], ["Ga", 0.3303, 0.1663, 0.0031], ["Ga", 0.5014, 0.5017, 0.0001], ["Ga", 0.6662, 0.8333, 0.9994], ["Ga", 0.4975, 0.0076, 0.9988], ["Ga", 0.6696, 0.3346, 0.9991], ["Ga", 0.8344, 0.6704, 0.0028], ["Ga", 0.8305, 0.1666, 0.9982], ["N", 0.1666, 0.6706, 0.0135], ["N", 0.3319, 0.002, 0.0145], ["N", 0.1636, 0.169, 0.0139], ["N", 0.335, 0.5062, 0.0113], ["N", 0.4978, 0.8359, 0.0103], ["N", 0.5013, 0.3346, 0.0122], ["N", 0.6663, 0.6676, 0.0138], ["N", 0.8312, 0.0004, 0.0125], ["N", 0.667, 0.1692, 0.0124], ["N", 0.8337, 0.5025, 0.0135], ["N", 0.0014, 0.8376, 0.0126], ["N", 0.0007, 0.3378, 0.0115], ["Ga", 0.1672, 0.6672, 0.0517], ["Ga", 0.3335, 0.9998, 0.0523], ["Ga", 0.1657, 0.1669, 0.0521], ["Ga", 0.3335, 0.5014, 0.0508], ["Ga", 0.4993, 0.8336, 0.0502], ["Ga", 0.5011, 0.334, 0.0514], ["Ga", 0.6663, 0.667, 0.052], ["Ga", 0.8329, 0.0001, 0.0512], ["Ga", 0.6667, 0.1668, 0.051], ["Ga", 0.8332, 0.4997, 0.052], ["Ga", 0.001, 0.8346, 0.0517], ["Ga", 0.9997, 0.3334, 0.0509], ["N", 0.0, 0.5, 0.0643], ["N", 0.1667, 0.8333, 0.0643], ["N", 0.0, 0.0, 0.0643], ["N", 0.1667, 0.3333, 0.0643], ["N", 0.3333, 0.6667, 0.0643], ["N", 0.3333, 0.1667, 0.0643], ["N", 0.5, 0.5, 0.0643], ["N", 0.6667, 0.8333, 0.0643], ["N", 0.5, 0.0, 0.0643], ["N", 0.6667, 0.3333, 0.0643], ["N", 0.8333, 0.6667, 0.0643], ["N", 0.8333, 0.1667, 0.0643], ["Ga", 0.0, 0.5, 0.1031], ["Ga", 0.1667, 0.8333, 0.1031], ["Ga", 0.0, 0.0, 0.1031], ["Ga", 0.1667, 0.3333, 0.1031], ["Ga", 0.3333, 0.6667, 0.1031], ["Ga", 0.3333, 0.1667, 0.1031], ["Ga", 0.5, 0.5, 0.1031], ["Ga", 0.6667, 0.8333, 0.1031], ["Ga", 0.5, 0.0, 0.1031], ["Ga", 0.6667, 0.3333, 0.1031], ["Ga", 0.8333, 0.6667, 0.1031], ["Ga", 0.8333, 0.1667, 0.1031], ["N", 0.1667, 0.6667, 0.1158], ["N", 0.3333, 1.0, 0.1158], ["N", 0.1667, 0.1667, 0.1158], ["N", 0.3333, 0.5, 0.1158], ["N", 0.5, 0.8333, 0.1158], ["N", 0.5, 0.3333, 0.1158], ["N", 0.6667, 0.6667, 0.1158], ["N", 0.8333, 1.0, 0.1158], ["N", 0.6667, 0.1667, 0.1158], ["N", 0.8333, 0.5, 0.1158], ["N", 0.0, 0.8333, 0.1158], ["N", 1.0, 0.3333, 0.1158], ["Ga", 0.1667, 0.6667, 0.1546], ["Ga", 0.3333, 1.0, 0.1546], ["Ga", 0.1667, 0.1667, 0.1546], ["Ga", 0.3333, 0.5, 0.1546], ["Ga", 0.5, 0.8333, 0.1546], ["Ga", 0.5, 0.3333, 0.1546], ["Ga", 0.6667, 0.6667, 0.1546], ["Ga", 0.8333, 1.0, 0.1546], ["Ga", 0.6667, 0.1667, 0.1546], ["Ga", 0.8333, 0.5, 0.1546], ["Ga", 0.0, 0.8333, 0.1546], ["Ga", 1.0, 0.3333, 0.1546], ["N", 0.0, 0.5, 0.1674], ["N", 0.1667, 0.8333, 0.1674], ["N", 0.0, 0.0, 0.1674], ["N", 0.1667, 0.3333, 0.1674], ["N", 0.3333, 0.6667, 0.1674], ["N", 0.3333, 0.1667, 0.1674], ["N", 0.5, 0.5, 0.1674], ["N", 0.6667, 0.8333, 0.1674], ["N", 0.5, 0.0, 0.1674], ["N", 0.6667, 0.3333, 0.1674], ["N", 0.8333, 0.6667, 0.1674], ["N", 0.8333, 0.1667, 0.1674], ["Ga", 0.0, 0.5, 0.2062], ["Ga", 0.1667, 0.8333, 0.2062], ["Ga", 0.0, 0.0, 0.2062], ["Ga", 0.1667, 0.3333, 0.2062], ["Ga", 0.3333, 0.6667, 0.2062], ["Ga", 0.3333, 0.1667, 0.2062], ["Ga", 0.5, 0.5, 0.2062], ["Ga", 0.6667, 0.8333, 0.2062], ["Ga", 0.5, 0.0, 0.2062], ["Ga", 0.6667, 0.3333, 0.2062], ["Ga", 0.8333, 0.6667, 0.2062], ["Ga", 0.8333, 0.1667, 0.2062], ["N", 0.1667, 0.6667, 0.2189], ["N", 0.3333, 1.0, 0.2189], ["N", 0.1667, 0.1667, 0.2189], ["N", 0.3333, 0.5, 0.2189], ["N", 0.5, 0.8333, 0.2189], ["N", 0.5, 0.3333, 0.2189], ["N", 0.6667, 0.6667, 0.2189], ["N", 0.8333, 1.0, 0.2189], ["N", 0.6667, 0.1667, 0.2189], ["N", 0.8333, 0.5, 0.2189], ["N", 0.0, 0.8333, 0.2189], ["N", 1.0, 0.3333, 0.2189], ["H", 0.3333, 1.0, 0.2391], ["H", 0.1667, 0.1667, 0.2391], ["H", 0.3333, 0.5, 0.2391], ["H", 0.5, 0.8333, 0.2391], ["H", 0.6667, 0.6667, 0.2391], ["H", 0.6667, 0.1667, 0.2391], ["H", 0.8333, 0.5, 0.2391], ["H", 0.0, 0.8333, 0.2391], ["H", 1.0, 0.3333, 0.2391], ["O", 0.185, 0.8432, 0.964], ["Ca", 0.0123, 0.8395, 0.9394], ["Ca", 0.8485, 0.9635, 0.6221], ["O", 0.1776, 0.3131, 0.9634], ["O", 0.2371, 0.657, 0.7251], ["O", 0.3004, 0.1532, 0.9663], ["O", 0.9621, 0.1634, 0.9106], ["O", 0.1252, 0.6996, 0.9195], ["Ca", 0.5379, 0.0948, 0.8221], ["O", 0.6713, 0.511, 0.76], ["Ca", 0.2731, 0.1383, 0.8124], ["Ca", 0.6672, 0.0566, 0.7664], ["Ca", 0.0475, 0.0897, 0.7412], ["O", 0.477, 0.5564, 0.6603], ["Ca", 0.0816, 0.5181, 0.6938], ["O", 0.7313, 0.0722, 0.8107], ["O", 0.509, 0.6496, 0.732], ["Ca", 0.151, 0.8107, 0.7244], ["O", 0.4196, 0.3874, 0.9086], ["Ca", 0.3729, 0.5397, 0.937], ["Be", 0.3076, 0.4846, 0.8016], ["O", 0.7894, 0.1109, 0.5933], ["O", 0.075, 0.0574, 0.7882], ["Ca", 0.5964, 0.8148, 0.812], ["O", 0.2775, 0.2543, 0.7427], ["Ca", 0.1479, 0.3621, 0.8455], ["O", 0.2788, 0.6584, 0.961], ["Be", 0.0882, 0.934, 0.776], ["Ca", 0.9562, 0.0183, 0.8741], ["Ca", 0.3764, 0.8391, 0.6696], ["O", 0.9778, 0.1649, 0.6457], ["Ca", 0.9699, 0.1831, 0.795], ["Ca", 0.311, 0.0671, 0.6434], ["O", 0.6448, 0.8227, 0.769], ["O", 0.3593, 0.0484, 0.8481], ["Be", 0.5297, 0.6714, 0.7618], ["Ca", 0.4452, 0.8121, 0.7356], ["Ca", 0.6163, 0.7293, 0.8787], ["O", 0.3339, 0.0449, 0.9234], ["O", 0.3602, 0.5202, 0.8672], ["Ca", 0.9286, 0.2929, 0.6173], ["Ca", 0.0059, 0.7349, 0.8838], ["O", 0.5602, 0.9268, 0.6992], ["O", 0.9618, 0.4986, 0.5951], ["O", 0.7562, 0.2717, 0.6452], ["Ca", 0.7575, 0.0928, 0.6703], ["O", 0.5298, 0.2916, 0.6357], ["O", 0.0389, 0.9526, 0.6465], ["Be", 0.3553, 0.944, 0.7776], ["O", 0.0109, 0.8704, 0.7496], ["Ca", 0.569, 0.4748, 0.7993], ["O", 0.7124, 0.2362, 0.7363], ["Be", 0.1416, 0.6768, 0.9509], ["O", 0.0343, 0.0947, 0.6942], ["Ca", 0.4865, 0.2696, 0.7525], ["Ca", 0.7681, 0.7281, 0.7421], ["Be", 0.1013, 0.2708, 0.9004], ["O", 0.535, 0.5209, 0.9634], ["O", 0.2919, 0.9719, 0.6892], ["Ca", 0.5976, 0.4574, 0.6702], ["O", 0.5004, 0.0351, 0.6428], ["O", 0.1159, 0.9427, 0.8686], ["O", 0.7966, 0.6456, 0.6369], ["Ca", 0.2872, 0.2104, 0.6984], ["O", 0.3389, 0.3881, 0.8216], ["Be", 0.6786, 0.6595, 0.9611], ["O", 0.8977, 0.1688, 0.7534], ["Be", 0.8367, 0.5181, 0.9618], ["O", 0.0086, 0.9885, 0.5917], ["O", 0.6897, 0.8178, 0.5923], ["O", 0.4938, 0.2375, 0.7982], ["O", 0.9124, 0.2594, 0.7023], ["O", 0.1837, 0.7519, 0.8547], ["Ca", 0.2575, 0.4323, 0.6554], ["O", 0.5286, 0.3098, 0.7052], ["Be", 0.3248, 0.0287, 0.9542], ["O", 0.8344, 0.1604, 0.9628], ["O", 0.685, 0.8012, 0.9639], ["Ca", 0.9213, 0.7574, 0.6755], ["Be", 0.0391, 0.2392, 0.6959], ["Ca", 0.5921, 0.7356, 0.6871], ["Be", 0.7991, 0.0573, 0.8368], ["Ca", 0.5676, 0.9299, 0.6108], ["O", 0.3936, 0.7096, 0.5946], ["O", 0.4311, 0.8905, 0.7976], ["O", 0.9908, 0.5402, 0.9636], ["O", 0.1809, 0.4285, 0.9078], ["Ca", 0.5823, 0.6467, 0.6216], ["O", 0.5314, 0.4629, 0.5942], ["Ca", 0.762, 0.4492, 0.6181], ["Ca", 0.8237, 0.991, 0.9379], ["O", 0.4246, 0.5701, 0.7822], ["O", 0.4601, 0.741, 0.9087], ["O", 0.1843, 0.3726, 0.697], ["O", 0.2058, 0.9058, 0.7876], ["O", 0.0238, 0.0235, 0.963], ["Ca", 0.2588, 0.6438, 0.8869], ["Ca", 0.1852, 0.6282, 0.6116], ["Ca", 0.2131, 0.719, 0.8104], ["O", 0.1806, 0.8206, 0.596], ["O", 0.822, 0.6547, 0.9642], ["O", 0.2352, 0.213, 0.6551], ["Be", 0.2247, 0.9116, 0.8551], ["Be", 0.4348, 0.508, 0.8424], ["Ca", 0.3114, 0.1364, 0.8862], ["O", 0.205, 0.6148, 0.655], ["O", 0.4252, 0.0028, 0.7506], ["Be", 0.0664, 0.0982, 0.6616], ["O", 0.4655, 0.0326, 0.9645], ["O", 0.1493, 0.3663, 0.5958], ["O", 0.5832, 0.618, 0.8359], ["Be", 0.3153, 0.4002, 0.8895], ["O", 0.6221, 0.2794, 0.5905], ["O", 0.7045, 0.3759, 0.9631], ["Be", 0.8466, 0.229, 0.7304], ["Ca", 0.3931, 0.8683, 0.9324], ["Ca", 0.4965, 0.308, 0.9413], ["O", 0.7315, 0.655, 0.6993], ["Ca", 0.5155, 0.1013, 0.7083], ["Be", 0.5975, 0.1966, 0.6398], ["Ca", 0.7591, 0.4627, 0.7223], ["O", 0.1878, 0.2458, 0.8794], ["Ca", 0.0032, 0.3403, 0.9419], ["O", 0.3437, 0.178, 0.595], ["O", 0.8661, 0.8177, 0.9045], ["Be", 0.4975, 0.3002, 0.6037], ["Ca", 0.1606, 0.1851, 0.6122], ["Be", 0.165, 0.1663, 0.9615], ["Ca", 0.2937, 0.4692, 0.7354], ["O", 0.7243, 0.9243, 0.8539], ["Ca", 0.9917, 0.8046, 0.613], ["O", 0.6548, 0.8753, 0.6471], ["O", 0.1769, 0.4927, 0.8086], ["O", 0.9705, 0.6299, 0.704], ["O", 0.9555, 0.1634, 0.8404]]}, "definitions": "The barrier for holes is the channel's valence edge less the insulator's, and that for electrons is the insulator's conduction edge less the channel's. By our own rule, the glass's valence edge passes over one filled level for every 20 anions, which in oxides usually puts it 0.2 to 0.7 eV under the highest, and with nitrogen can put it further. Its conduction edge passes over up to as many empty levels that are spread over fewer than ten atoms.", "run_times": ["r²SCAN and HSE06 on the channel's crystal (4 atoms): 11 s on 16 vCPUs (Intel Xeon).", "melt, quench and vibrations of the glass with PET-MAD, 6 runs (120 atoms): 2,843 to 2,996 s each on 4 vCPUs (AMD EPYC).", "r²SCAN relaxation of the glass in the DFT code, 6 runs (120 atoms): 212 to 1,113 s each on 16 vCPUs (AMD EPYC, Intel Xeon).", "levels of the glass in the DFT code, once with HSE06 and twice with dielectric-dependent PBE0, 6 runs (120 atoms): 263 to 553 s each on 16 vCPUs (AMD EPYC, Intel Xeon).", "melt and quench of the insulator on the channel with PET-MAD, 10 runs (303 atoms): 1,235 to 3,299 s each on 16 vCPUs (AMD EPYC).", "r²SCAN relaxation of the stack in the DFT code, 10 runs (393 atoms): 587 to 1,064 s each on 16 vCPUs (AMD EPYC, Intel Xeon)."]}